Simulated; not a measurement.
{"formula": "K3Sm2HoTe6", "space_group": "C2/m", "property": "band gap", "method": {"name": "HSE06, without phonons or spin–orbit coupling, but for the values that name the coupling", "program": "our DFT code", "known_error": "In our tests on six semiconductors with 4f electrons in the core, HSE06's gap was narrower than the measured one, mostly an edge of absorption, by 0.35 eV on average and by up to 0.6."}, "notes": ["HSE06's band edges were sought on its k-mesh, at points where the ground state's bands lie at or near their edges, and where its own levels pointed to a narrower gap. So a place that symmetry doesn't fix is usually taken from those bands, and is only rough.", "Real 4f levels can lie within the gap, and absorb light below it.", "Coordinates of k are in the reciprocal axes of the conventional cell.", "The remaining notes are on the crystal's structure and ground state.", "Sm and Ho are calculated as trivalent, with their 4f electrons held in the core, so those moments and levels are left out. Their PAW files are pslibrary's, regenerated with an added f projector that was set by agreement with VASP.", "Sm's empty 4f level may really lie below the conduction band, and narrow the gap.", "The ground state's values with spin–orbit coupling are our DFT code's without it, plus the changes that VASP finds in r²SCAN, since our DFT code can't add it with our PAW files that hold 4f electrons in the core."], "caution": "The crystal's structure or ground state is in some doubt; see the notes after the results.", "values": {"band_gap_eV": 1.88, "gap_type": "indirect", "valence_top_at": "Γ", "conduction_bottom_at": "zone-boundary point k = (0.5, 0.5, −0.5)", "least_direct_gap_eV": 2.53, "least_direct_gap_at": "near k = (0, 0.84, 0)", "band_gap_with_spin_orbit_eV": 1.58, "least_direct_gap_with_spin_orbit_eV": 2.4}, "structure": {"cell": {"a": 7.792, "b": 13.497, "c": 8.511, "beta": 107.78}, "sites": [["K", "2a", 0, 0, 0], ["K", "4g", 0, 0.3314, 0], ["Sm", "4h", 0, 0.1664, 0.5], ["Ho", "2d", 0, 0.5, 0.5], ["Te", "4i", 0.244, 0, 0.7144], ["Te", "8j", 0.235, 0.3361, 0.7137]], "relaxed_in": "r²SCAN+rVV10", "starting_structure": "a calculated one from the Alexandria database"}, "ground_state": {"method": "r²SCAN+rVV10", "program": "our DFT code", "energy_above_hull_meV_per_atom": 1, "band_gap_eV": 1.52, "band_gap_with_spin_orbit_eV": 1.22, "magnetic_order_without_4f_moments": "none"}, "notes_on_the_results": {"notes": ["The gap with spin–orbit coupling is HSE06's, less the 0.30 eV that the coupling takes from the gap in VASP's r²SCAN on this structure. That is only an estimate, and may be too wide, since VASP's band edges weren't searched for. The least direct gap with it is estimated in the same way. The coupling can't be added in our DFT code, since our PAW files with 4f electrons in the core are only scalar-relativistic.", "The remaining notes are on the crystal's structure and ground state.", "The ground state's band edges weren't searched for again with spin–orbit coupling, so its gap with that may be too wide."]}, "run_times": {"this_property": ["Our DFT code, HSE06 single point with band energies (12 atoms, 3×3×3 k-mesh, bands at 8 k-points): 6.4 min on 16 vCPUs (Intel Xeon)."]}}